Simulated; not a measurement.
{"formula": "SrNpTaO6", "space_group": "P-31c", "property": "refractive index and optical absorption", "method": {"name": "r²SCAN by independent particles, moved to HSE06's gap, without excitons, local fields, phonons or spin–orbit coupling", "program": "dft", "known_error": "In our test on PbTe, whose gap spin–orbit coupling nearly closes, this method falsely made it a solar cell of 28% efficiency."}, "notes": ["Spin–orbit coupling, which is left out, splits a partly filled f shell, and may change the gap and this spectrum markedly.", "The onsets share the error of HSE06's gap. We have no test on such magnets, and in our tests on four magnetic dioxides of actinides HSE06 missed the measured gap by 0.3 eV on average.", "The remaining notes are on the crystal's structure and ground state.", "A partly filled 5f shell has several states in r²SCAN, and a calculation can end in one that is up to 0.1 eV per atom above the lowest, with another gap and another ranking of the magnetic orders.", "The ground state's moments on neptunium are the spins alone, without the orbital moments that spin–orbit coupling brings. The real moments on neptunium, and their order, may be quite different, or they may vanish.", "r²SCAN puts the filled 5f levels of neptunium too high and the empty ones too low, so the real gap may be much wider than r²SCAN's, as it was by 1.5 to 2 eV in our tests of three dioxides.", "The ground state's two gaps alone don't show whether spin–orbit coupling has inverted the bands.", "With spin–orbit coupling a gap in r²SCAN is usually too narrow, unless the bands are inverted, so it needn't be nearer the real one than the gap without.", "r²SCAN can choose the wrong magnetic order, or give one to a crystal that really has none."], "caution": "Some of these results are doubtful; see the notes after them.", "structure": {"cell": {"a": 5.574, "c": 10.336}, "sites": [["Sr", "2b", 0, 0, 0], ["Np", "2c", "1/3", "2/3", 0.25], ["Ta", "2d", "2/3", "1/3", 0.25], ["O", "12i", 0.0191, 0.3837, 0.6446]], "relaxed_in": "r²SCAN", "starting_structure": "a calculated one from the Alexandria database"}, "values": {"refractive_index_at_long_wavelengths": 1.97, "electronic_permittivity": 3.88, "refractive_index_at_589_nm": 2.03, "refractive_index_at_589_nm_by_polarisation": {"across c": 2.12, "along c": 1.83}, "birefringence_at_long_wavelengths": 0.236, "birefringence_at_589_nm": 0.284, "abbe_number": 17, "onset_of_direct_absorption_at_1_per_μm_eV": 3.1, "onset_above_band_gap_eV": 0.12, "onset_of_direct_absorption_at_10_per_μm_eV": 3.11, "direct_absorption_at_589_nm_per_μm": 0, "efficiency_of_an_ideal_solar_cell_0.5_μm_thick_by_direct_absorption_percent": 3.1}, "ground_state": {"method": "r²SCAN", "program": "dft", "energy_above_hull_meV_per_atom": 104, "magnetic_order": "ferromagnetic", "kind_of_order_is_decided_in_this_method": false}, "notes_on_the_results": {"notes": ["Spin–orbit coupling takes much of r²SCAN's gap, so this spectrum, which lacks it, may be far from the real one.", "Every transition is moved up by 2.12 eV, which makes the least direct gap 3.10 eV, as in HSE06. The band gap in HSE06 is 2.97 eV, and without phonons nothing is absorbed between the two.", "The transition across r²SCAN's least direct gap, at M, is weak: its Kane energy 2|p|²/m is 0.05 eV, as a mean over polarisations (0.08 across c and 0.00 along c). That is summed over the 2 transitions within about 0.03 eV of the lowest. The first transition at that point whose mean Kane energy is 1 eV or more lies 2.98 eV higher. But absorption is strong just above that gap, so the transition across the least direct gap doesn't describe the edge.", "Some polarisation reaches 1 per μm at 3.10 eV, and at 3.63 eV all of them do, a spread of 0.54 eV. By axis, it is first reached at 3.10 eV across c and 3.63 eV along c.", "Up to 10 eV, the mean ε₂, smoothed by 0.1 eV, has 5 peaks, of which the lowest in energy and the most prominent are 1.4 at 3.2 eV, 3.6 at 6.6 eV, 5.1 at 8.2 eV and 3.7 at 9.1 eV.", "Sunlight (AM1.5G) offers 2.0 mA/cm² above the band gap of 2.97 eV, of which a film 500 nm thick on a mirror, with no reflection at its front, absorbs 1.3 by direct transitions. With only the radiative loss of a perfect absorber with that gap, a film's efficiency would be 3.1%. That is as uncertain as the absorption near the edge.", "The shift exceeds the gap that it corrects, so the strength of the absorption near the edge is uncertain. Where that absorption is strong, the index is uncertain too, even at long wavelengths. In a magnet one shift for all transitions is crude, and those within an ion's own shell, which colour many such crystals, are missing. With Np, spin–orbit coupling could lower the edge by anything from almost nothing to about 1.2 eV, and no value from this spectrum is corrected for that. If p, d or f levels of Np form a band edge, spin–orbit coupling mixes them, which can brighten a weak or forbidden transition, though not one that parity forbids, and can shrink the spread between polarisations. r²SCAN misplaces the f levels of Np, so the transitions from or to them are unreliable.", "The remaining notes are on the crystal's structure and ground state.", "The magnetic order is undecided, since the lowest states are too close to rank with confidence."]}, "run_times": {"this_property": ["HSE06 single point, 2 runs (18 atoms, 32 k-points, spin-polarised): 2.0 to 17 min each on 16 vCPUs (Intel Xeon).", "PBEsol+U single point, 2 runs (18 atoms, 12 k-points, spin-polarised): 15 to 24 s each on 4 vCPUs (Intel Xeon).", "PBEsol+U search for the lowest filling of the orbitals (18 atoms, 12 k-points, spin-polarised, light settings): 4.0 min on 4 vCPUs (Intel Xeon).", "r²SCAN single point with independent-particle optics, 2 runs (18 atoms, 196 k-points, spin-polarised): 39 s (1 k-point for the optics, 68 empty bands) and 13 min (102 empty bands, k·p interpolation between the k-points) on 16 vCPUs (Intel Xeon).", "Together these used 9.1 vCPU-hours."]}}